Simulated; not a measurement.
{"formula": "Tl2InAlSe4", "space_group": "C2", "property": "refractive index and optical absorption", "method": {"name": "r²SCAN+rVV10 by independent particles, moved to HSE06's gap, without excitons, local fields, phonons or spin–orbit coupling", "program": "dft", "known_error": "In our tests on 54 crystals with direct gaps over 1.2 eV, it missed the refractive index measured below the gap by 3% on average, while Abbe numbers were about a quarter too high, and absorption near the edge was often only half the measured."}, "notes": ["The onsets share the error of HSE06's gap. In our tests on 56 compounds of Tl, Pb or Bi, HSE06 without spin–orbit coupling missed the measured gap by 0.5 eV on average, and was usually too wide.", "Coordinates of k are in the reciprocal axes of the conventional cell.", "The remaining notes are on the crystal's structure and ground state.", "The gap in r²SCAN+rVV10 is typically 20 to 30% too narrow, by our tests.", "With spin–orbit coupling a gap in r²SCAN+rVV10 is usually too narrow, so it needn't be nearer the real one than the gap without."], "caution": "Some of these results are doubtful; see the notes after them.", "values": {"refractive_index_at_long_wavelengths": 2.7, "electronic_permittivity": 7.29, "refractive_index_at_589_nm": 3.02, "refractive_index_at_589_nm_by_polarisation": {"along b": 2.75, "at 9° from a": 3.07, "nearly perpendicular to the ab plane": 3.24}, "birefringence_at_long_wavelengths": 0.354, "birefringence_at_589_nm": 0.491, "abbe_number": null, "onset_of_direct_absorption_at_1_per_μm_eV": 2.72, "onset_above_band_gap_eV": 0.33, "onset_of_direct_absorption_at_10_per_μm_eV": 2.86, "direct_absorption_at_589_nm_per_μm": 0, "efficiency_of_an_ideal_solar_cell_0.5_μm_thick_by_direct_absorption_percent": 7.2}, "structure": {"cell": {"a": 9.977, "b": 8.691, "c": 7.342, "beta": 132.6}, "sites": [["Tl", "2a", 0, 0, 0], ["Tl", "2b", 0, 0.7509, 0.5], ["In", "2a", 0, 0.5356, 0], ["Al", "2b", 0, 0.2885, 0.5], ["Se", "4c", 0.1743, 0.423, 0.4361], ["Se", "4c", 0.2299, 0.1802, 0.9043]], "relaxed_in": "r²SCAN+rVV10", "starting_structure": "a calculated one from the Alexandria database"}, "ground_state": {"method": "r²SCAN+rVV10", "program": "dft", "energy_above_hull_meV_per_atom": 61, "magnetic_order": "none"}, "notes_on_the_results": {"notes": ["Every transition is moved up by 0.36 eV, which makes the least direct gap 2.71 eV, as in HSE06. The band gap in HSE06 is 2.39 eV, and without phonons nothing is absorbed between the two.", "The transition across r²SCAN+rVV10's least direct gap, at a point near k = (0.53, 0, −0.05), is allowed: its Kane energy 2|p|²/m is 1.39 eV, as a mean over polarisations.", "The polarisations' onsets lie close together: their spread, from where one reaches 1 per μm to where all do, is 0.08 eV.", "Up to 10 eV, the mean ε₂, smoothed by 0.1 eV, has peaks of 7.5 at 3.0 eV and 11 at 4.0 eV.", "The mean index rises by 0.4011 from 656 to 486 nm, for an Abbe number of 5.1, which doesn't count, since the crystal absorbs at or near those wavelengths.", "Sunlight (AM1.5G) offers 7.7 mA/cm² above the band gap of 2.39 eV, of which a film 500 nm thick on a mirror, with no reflection at its front, absorbs 3.8 by direct transitions. With only the radiative loss of a perfect absorber with that gap, a film's efficiency would be 7.2%. With so indirect a gap a real film also absorbs with a phonon's help, as silicon does, and could be far more efficient.", "Spin–orbit coupling, which is left out, narrows the least direct gap by 0.28 eV, and may move the onsets by as much."]}, "run_times": {"this_property": ["HSE06 single point with band energies (8 atoms, 45 k-points, bands at 11 k-points): 23 s on 16 vCPUs (Intel Xeon).", "r²SCAN+rVV10 single point with independent-particle optics (8 atoms, 75 k-points, 95 bands, k·p interpolation between the k-points): 97 s on 4 vCPUs (Intel Xeon).", "r²SCAN+rVV10 single point with independent-particle optics (8 atoms, 75 k-points, 1 k-point for the optics, 16 empty bands): 74 s on 4 vCPUs (Intel Xeon).", "Together these used 18 vCPU-minutes."]}}